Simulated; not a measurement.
{"formula": "ZrOS", "space_group": "P2_13", "property": "point defect", "of": {"defect": "interstitial Zr"}, "method": {"name": "HSE06 supercell at one k-point, with the atoms held where r²SCAN left them after a search in PBEsol, and corrected for its size", "program": "VASP 6.6.1, with our DFT code for the band gap and the permittivities, and pydefect 0.10.1 for the correction", "known_error": "This sort of defect wasn't checked systematically, but donors' levels deeper than 0.1 eV were 0.3 eV from measured ones on average, and anion vacancies' 0.5 eV."}, "notes": ["Where Zr has a partly filled d or f shell, its levels are less sure, since its structures and spins come from semilocal functionals, and a hybrid too can misplace such a shell.", "Each charge's spin was chosen at a k-point that splits degenerate levels, and in PBEsol unless another came close there, so a higher one may be the true one. Only its likeliest places were calculated, so a lower one may have been missed. Only the nearest neighbours are listed, so longer bonds may be left out.", "The remaining notes are on the crystal's structure and ground state.", "The gap in r²SCAN is typically 20 to 30% too narrow, by our tests."], "caution": "Some of these results are doubtful; see the notes after them.", "structure": {"cell": {"a": 5.723}, "sites": [["Zr", "4a", 0.3213, 0.3213, 0.3213], ["O", "4a", 0.905, 0.905, 0.905], ["S", "4a", 0.5821, 0.5821, 0.5821]], "relaxed_in": "r²SCAN", "starting_structure": "a measured one from the Crystallography Open Database"}, "values": {"host_band_gap_eV": 3.54, "stable_charges": [4, 3, 2, 1, 0], "transition_levels": [{"charges": "+4/+3", "above_valence_band_eV": 0.97, "below_conduction_band_eV": 2.57}, {"charges": "+3/+2", "above_valence_band_eV": 1.74, "below_conduction_band_eV": 1.8}, {"charges": "+2/+1", "above_valence_band_eV": 2.64, "below_conduction_band_eV": 0.9}, {"charges": "+1/0", "above_valence_band_eV": 2.92, "below_conduction_band_eV": 0.62}]}, "ground_state": {"method": "r²SCAN", "program": "our DFT code", "energy_above_hull_meV_per_atom": 0, "magnetic_order": "none"}, "notes_on_the_results": {"notes": ["Charges from +4 to −4 were calculated, in a supercell of 48 atoms whose images lie 9.9 Å apart. There, at one mean-value k-point, away from Γ, VASP relaxed 23 defect structures with PBEsol, and then, with r²SCAN, the best at each charge that the defect held. A relaxation stops, often at its first step in the second functional, once it is predicted to gain under 4 meV more in the first or 8 meV in the second, and that gain is counted. One that runs out of steps may have up to 50 meV left. The size correction (after Kumagai and Oba) uses a static permittivity of 16.9.", "VASP then ran HSE06 on six of the defect's structures and on the perfect cell, with the atoms held. Those are the states that were stable in r²SCAN or might become so, with any other spin that lay lowest in PBEsol but that neither of the two could hold, and the hybrid hasn't tested any other charge. The valence-band top is the perfect cell's highest level, moved by r²SCAN's step from its k-point to the true top, and the gap of 3.5 eV is HSE06's by our DFT code.", "As the Fermi level rises through the gap, the defect's charge goes from +4 to +3, then +2, then +1, then 0. (+4/+3) lies 0.97 eV above the valence-band top and 2.57 eV below the conduction-band bottom. (+3/+2) lies 1.74 eV above the valence-band top and 1.80 eV below the conduction-band bottom. (+2/+1) lies 2.64 eV above the valence-band top and 0.90 eV below the conduction-band bottom. (+1/0) lies 2.92 eV above the valence-band top and 0.62 eV below the conduction-band bottom. No negative state was found to be stable in the gap (though the crossing (0/−2) lies only 0.14 eV inside the conduction band).", "Counting from the valence-band top, the study from r²SCAN's energies, in the same gap, has (+4/+3) at 0.86 eV; (+3/+2) at 1.74 eV; (+2/+1) at 2.56 eV; (+1/0) at 2.89 eV.", "At a charge of +4, it has 2 O at 1.94 to 2.11 Å and 3 S at 2.34 to 2.58 Å, and one Zr atom has moved 1.5 Å away from it. At a charge of +3, with one unpaired electron and 79% of the atoms' spin on two Zr, it has 3 O at 2.07 to 2.40 Å and 3 S at 2.32 to 2.63 Å, and one Zr atom has moved 0.8 Å away from it. At a charge of +2, it has 3 O at 2.14 to 2.36 Å and 3 S at 2.32 to 2.68 Å, and one Zr atom has moved 0.7 Å away from it. At a charge of +1, with one unpaired electron and 68% of the atoms' spin on two Zr, it has 3 O at 2.17 to 2.40 Å and 3 S at 2.35 to 2.68 Å, and one Zr atom has moved 0.7 Å away from it. At a charge of 0, it has 3 O at 2.14 to 2.50 Å and 4 S at 2.27 to 2.84 Å, and one S atom has moved 0.7 Å away from it.", "HSE06 often makes so wide a gap too narrow, by a few tenths of an eV or, in the widest, by over 2 eV, so levels may lie further from one edge or both than is given, and one just inside the true gap may be missed.", "The remaining notes are on the crystal's structure and ground state.", "An estimate puts this formula's other structure higher. It rests on a stored DFT result in our DFT code's r²SCAN+rVV10, shifted by a fit to the scale of our DFT code's r²SCAN. Only the shift depends on a structure that a learned potential relaxed."]}, "run_times": {"this_property": ["Our DFT code, r²SCAN single point (12 atoms, 54 k-points): 7 s on 4 vCPUs (AMD EPYC).", "Our DFT code, HSE06 single point with band energies (12 atoms, 54 k-points, bands at 3 k-points): 35 s on 16 vCPUs (AMD EPYC).", "Our DFT code, r²SCAN single point with band energies (12 atoms, 5×5×5 k-mesh, bands at 4 k-points): 8 s on 4 vCPUs (AMD EPYC).", "Our DFT code, r²SCAN DFPT Γ-point phonons, permittivity and Born charges with their ground state (12 atoms, 54 k-points, further k-points of its own for the field's response): 15 s on 16 vCPUs (AMD EPYC).", "pydefect, finite-size charge corrections, 37 runs: 2 to 3 s each on 4 vCPUs, summing to 76 s.", "Its runs, timed or not, include those on the perfect crystal, and the semilocal search for the defect's structures."]}}